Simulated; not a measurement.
{"material": "amorphous Mg₀.₈Sc₀.₂O₁.₁ on Si", "family": "amorphous insulators on silicon, germanium and other cubic channels", "design": {"channel": "Si", "host": "Mg", "guest": "Sc", "share": 0.2, "nitrogen": 0}, "what": "one periodic stack of amorphous Mg₀.₈Sc₀.₂O₁.₁ and Si(001), with two interfaces", "formula": "Mg56Sc14O93Si88", "method": "A stack is periodic, with two abrupt interfaces on Si(001), and has no native oxide, interlayer, hydrogen or fixed charge. The insulator has just enough extra anions to take the electrons of the faces' cut bonds. The insulator was melted and quenched between the faces by the learned potential PET-MAD, with every mass set to 25 u, under restraints that keep the channel whole, its back bonds free of anions, the anions apart and the film unpolarised. Then r²SCAN relaxed it for up to about eight steps at one k-point, with the channel's inner planes held, and lined up the two sides by the potentials at their atoms. The insulator's edges are medians over 6 cells of the glass alone, which PET-MAD quenched and r²SCAN relaxed. They are from PBE0 with 1/ε∞ of exact exchange, in one snapshot of PET-MAD's zero-point and 300 K vibrations. The channel's edges are HSE06's at r²SCAN's lattice, with the valence edge raised as spin–orbit coupling raises r²SCAN's. The code is our DFT code, but for the channel's lattice and spin–orbit shift and the glass's ε∞, which are VASP's.", "check_against_measurements": {"summary": "This method failed its check, against internal photoemission from one group on 12 channels and photoemission from seven groups on silicon. Between channels, a change in the insulator's conduction edge over the channel's valence edge was 0.68 eV off (root mean square), where 0.5 was allowed and predicting no change gives 0.70. A change of insulator was 0.69 eV off for electrons, against 0.64, and 0.87 for holes, against 0.92. Without silica, both were about twice as far off as predicting no change. Against internal photoemission, the conduction edges of insulators other than silica lay 0.5 eV too low on silicon, on average, and 0.5 eV too high on germanium. Barriers for holes were 0.7 eV too high on average, and Al₂O₃'s and HfO₂'s on silicon 0.9 to 2.3 eV too high. Nine of the alloy channels weren't compared, SiGe among them. The channel's gap, which the barrier for electrons subtracts, is unchecked, as are the density, the permittivity and the bonds.", "properties": {}}, "caveats": ["The potential feels no long-range field, and it sets where the ions near the interface end up, and so the interface's dipole. Melting eight pairs again in r²SCAN moved their mean barriers by up to 0.7 eV, and the standard errors leave that out.", "A stack has a gap if r²SCAN gives it over 0.3 eV at its one k-point. The others are averaged in, and the mean is unsound if they are the majority.", "By our own rule, a cell is partly crystallised if its cations' strongest Bragg peak is over half a perfect crystal's. Glassy ones have 0.15 to 0.4 of it, and some lie between.", "The hybrid's gaps of these glasses can miss those of real films by about 2 eV either way. Silica's is 9.9 eV against a measured 8.9 (Afanas'ev and Stesmans, 2000)."], "against_photoemission": "This very pair wasn't compared. In the check's MgO on Si, the insulator's conduction edge over the channel's valence edge is 0.80 eV below one group's measured value, and the barrier for holes is 0.31 eV above what follows from that group's gap of the insulator. This design may miss by another amount.", "this_stack": {"electron_barrier_ev": 0.867, "hole_barrier_ev": 3.845, "r2scan_gap_at_one_k_point_ev": 1.167}, "mean_of_all_stacks": {"electron_barrier_ev": 1.585, "hole_barrier_ev": 3.127, "percent_with_a_gap": 90.0}, "partly_crystallised": false, "strongest_bragg_peak_of_the_cations": 0.297, "mean_atom_of_the_channel_faces": {"bonds_to_insulator_anions": 2.062, "bonds_to_insulator_cations": 0.25, "bonds_along_the_face": 0.0, "share_with_under_four_bonds": 0.0}, "largest_force_left_ev_angstrom": 0.094, "quench_ps": 14.4, "structure_from_learned_potential": {"lattice_angstrom": [[10.88, 0.0, 0.0], [0.0, 10.88, 0.0], [0.0, 0.0, 32.667]], "sites_fractional": [["Si", 0.0229, 0.0066, 0.4257], ["Si", 0.2244, 0.2251, 0.4192], ["Si", 1.0, 0.477, 0.4171], ["Si", 0.2713, 0.7607, 0.4148], ["Si", 0.4851, 0.9801, 0.4098], ["Si", 0.7871, 0.2744, 0.4173], ["Si", 0.519, 0.5076, 0.4132], ["Si", 0.7348, 0.7201, 0.4184], ["Si", 0.1266, 0.3645, 0.3735], ["Si", 0.3736, 0.1299, 0.3753], ["Si", 0.1222, 0.8722, 0.3777], ["Si", 0.3746, 0.6167, 0.3738], ["Si", 0.6361, 0.3699, 0.3744], ["Si", 0.8845, 0.1182, 0.379], ["Si", 0.6353, 0.8692, 0.3748], ["Si", 0.8836, 0.621, 0.3775], ["Si", 0.9977, 0.2441, 0.333], ["Si", 0.2479, 0.9991, 0.3342], ["Si", 0.9999, 0.7501, 0.3346], ["Si", 0.2476, 0.4956, 0.333], ["Si", 0.502, 0.2514, 0.3337], ["Si", 0.755, 0.0022, 0.3348], ["Si", 0.5008, 0.7484, 0.3332], ["Si", 0.7539, 0.5026, 0.3333], ["Si", 0.125, 0.125, 0.2914], ["Si", 0.375, 0.375, 0.2914], ["Si", 0.125, 0.625, 0.2914], ["Si", 0.375, 0.875, 0.2914], ["Si", 0.625, 0.125, 0.2914], ["Si", 0.875, 0.375, 0.2914], ["Si", 0.625, 0.625, 0.2914], ["Si", 0.875, 0.875, 0.2914], ["Si", 0.0, 0.0, 0.2498], ["Si", 0.25, 0.25, 0.2498], ["Si", 0.0, 0.5, 0.2498], ["Si", 0.25, 0.75, 0.2498], ["Si", 0.5, 0.0, 0.2498], ["Si", 0.75, 0.25, 0.2498], ["Si", 0.5, 0.5, 0.2498], ["Si", 0.75, 0.75, 0.2498], ["Si", 0.125, 0.375, 0.2081], ["Si", 0.375, 0.125, 0.2081], ["Si", 0.125, 0.875, 0.2081], ["Si", 0.375, 0.625, 0.2081], ["Si", 0.625, 0.375, 0.2081], ["Si", 0.875, 0.125, 0.2081], ["Si", 0.625, 0.875, 0.2081], ["Si", 0.875, 0.625, 0.2081], ["Si", 0.0, 0.25, 0.1665], ["Si", 0.25, 0.0, 0.1665], ["Si", 0.0, 0.75, 0.1665], ["Si", 0.25, 0.5, 0.1665], ["Si", 0.5, 0.25, 0.1665], ["Si", 0.75, 0.0, 0.1665], ["Si", 0.5, 0.75, 0.1665], ["Si", 0.75, 0.5, 0.1665], ["Si", 0.125, 0.125, 0.1249], ["Si", 0.375, 0.375, 0.1249], ["Si", 0.125, 0.625, 0.1249], ["Si", 0.375, 0.875, 0.1249], ["Si", 0.625, 0.125, 0.1249], ["Si", 0.875, 0.375, 0.1249], ["Si", 0.625, 0.625, 0.1249], ["Si", 0.875, 0.875, 0.1249], ["Si", 1.0, 0.0034, 0.0807], ["Si", 0.2433, 0.2607, 0.0833], ["Si", 0.9978, 0.5012, 0.0809], ["Si", 0.2505, 0.7549, 0.082], ["Si", 0.4957, 0.0028, 0.0837], ["Si", 0.7556, 0.2489, 0.0835], ["Si", 0.4972, 0.5005, 0.0827], ["Si", 0.7494, 0.7536, 0.0836], ["Si", 0.1156, 0.3721, 0.0378], ["Si", 0.3797, 0.1442, 0.0443], ["Si", 0.1435, 0.8957, 0.0383], ["Si", 0.3692, 0.6229, 0.0402], ["Si", 0.6387, 0.3836, 0.0436], ["Si", 0.8755, 0.1319, 0.0375], ["Si", 0.624, 0.8788, 0.0431], ["Si", 0.8763, 0.6392, 0.0394], ["Si", 0.0146, 0.2189, 0.9854], ["Si", 0.2603, 0.0486, 0.9947], ["Si", 0.0226, 0.7577, 0.0022], ["Si", 0.2176, 0.5247, 0.997], ["Si", 0.5241, 0.2499, 0.0036], ["Si", 0.7145, 0.0282, 0.9995], ["Si", 0.519, 0.7318, 0.0034], ["Si", 0.7353, 0.5256, 0.9989], ["O", 0.0645, 0.2844, 0.5455], ["O", 0.6166, 0.9276, 0.8038], ["Sc", 0.1337, 0.1785, 0.5874], ["Mg", 0.1655, 0.9618, 0.6907], ["Mg", 0.1996, 0.2928, 0.7505], ["Mg", 0.3315, 0.1662, 0.8495], ["O", 0.7576, 0.56, 0.7567], ["O", 0.5738, 0.3953, 0.8234], ["O", 0.9912, 0.551, 0.5362], ["O", 0.9602, 0.7491, 0.621], ["Mg", 0.0035, 0.8842, 0.5251], ["Mg", 0.1088, 0.6642, 0.7042], ["O", 0.0709, 0.9986, 0.5721], ["Mg", 0.6069, 0.1435, 0.4843], ["O", 0.0423, 0.2334, 0.6384], ["O", 0.5765, 0.3809, 0.606], ["Mg", 0.5603, 0.4781, 0.9441], ["O", 0.8164, 0.0086, 0.6138], ["O", 0.281, 0.2923, 0.6066], ["Sc", 0.9324, 0.2506, 0.8147], ["Mg", 0.4022, 0.9761, 0.6373], ["Sc", 0.4689, 0.7458, 0.5701], ["O", 0.1236, 0.9088, 0.7528], ["Mg", 0.0692, 0.212, 0.9055], ["Mg", 0.7124, 0.0789, 0.7852], ["Mg", 0.6394, 0.3662, 0.5482], ["O", 0.4086, 0.7129, 0.8242], ["O", 0.0764, 0.5149, 0.4575], ["Mg", 0.9561, 0.9627, 0.8391], ["O", 0.9957, 0.8094, 0.9557], ["O", 0.7334, 0.2102, 0.6642], ["O", 0.262, 0.475, 0.522], ["Mg", 0.6924, 0.4085, 0.7774], ["O", 0.2361, 0.0427, 0.64], ["Mg", 0.2325, 0.7014, 0.8441], ["O", 0.5667, 0.4014, 0.7333], ["Mg", 0.4567, 0.2584, 0.6206], ["O", 0.8427, 0.8746, 0.8803], ["O", 0.5426, 0.9483, 0.6773], ["O", 0.7849, 0.9941, 0.7374], ["O", 0.9662, 0.3312, 0.8697], ["O", 0.7281, 0.9624, 0.9545], ["O", 0.1538, 0.1488, 0.9802], ["Mg", 0.2271, 0.8973, 0.5715], ["Mg", 0.7827, 0.8097, 0.6016], ["O", 0.6194, 0.6202, 0.4243], ["O", 0.1759, 0.5584, 0.6219], ["O", 0.6137, 0.7515, 0.7316], ["O", 0.9836, 0.9496, 0.4688], ["Mg", 0.1177, 0.6625, 0.9284], ["Mg", 0.5282, 0.9628, 0.9374], ["Mg", 0.2852, 0.4642, 0.581], ["O", 0.0429, 0.0318, 0.8884], ["O", 0.0791, 0.3849, 0.786], ["O", 0.6015, 0.1271, 0.986], ["Mg", 0.9095, 0.4326, 0.9215], ["Mg", 0.7499, 0.3663, 0.6285], ["O", 0.8907, 0.3787, 0.43], ["O", 0.2499, 0.5152, 0.9483], ["Mg", 0.7372, 0.7268, 0.7787], ["O", 0.3525, 0.8258, 0.6089], ["O", 0.7895, 0.2844, 0.5715], ["O", 0.5675, 0.1472, 0.7543], ["O", 0.2463, 0.7609, 0.9009], ["O", 0.0204, 0.3367, 0.9541], ["O", 0.5143, 0.0081, 0.4585], ["Mg", 0.3815, 0.2013, 0.9284], ["Mg", 0.6259, 0.5675, 0.7139], ["O", 0.6971, 0.5264, 0.527], ["Mg", 0.4628, 0.3173, 0.7811], ["O", 0.868, 0.8341, 0.8021], ["O", 0.2853, 0.9907, 0.8392], ["O", 0.0169, 0.0937, 0.7976], ["O", 0.5307, 0.7649, 0.5085], ["Sc", 0.538, 0.5828, 0.8415], ["Sc", 0.3913, 0.4285, 0.7014], ["O", 0.0015, 0.515, 0.6969], ["Mg", 0.2013, 0.0435, 0.7854], ["O", 0.2498, 0.2661, 0.8928], ["O", 0.4836, 0.4762, 0.4603], ["Mg", 0.6812, 0.8591, 0.8565], ["Mg", 0.1271, 0.377, 0.4984], ["O", 0.9802, 0.5851, 0.8955], ["Mg", 0.0448, 0.4791, 0.8475], ["O", 0.4759, 0.8007, 0.9622], ["Mg", 0.2395, 0.2062, 0.6671], ["O", 0.0779, 0.8065, 0.8411], ["Sc", 0.9332, 0.491, 0.7559], ["O", 0.2573, 0.2898, 0.4623], ["O", 0.2191, 0.5245, 0.8484], ["Mg", 0.855, 0.8665, 0.7014], ["Sc", 0.9097, 0.9606, 0.9306], ["O", 0.6963, 0.677, 0.8401], ["O", 0.1364, 0.7639, 0.5428], ["O", 0.4127, 0.5884, 0.5899], ["O", 0.9479, 0.7281, 0.7233], ["Sc", 0.442, 0.8974, 0.8254], ["O", 0.5119, 0.0921, 0.6079], ["Sc", 0.0276, 0.7651, 0.7792], ["Mg", 0.2176, 0.5084, 0.7892], ["Mg", 0.5631, 0.5511, 0.6227], ["O", 0.9374, 0.1276, 0.9535], ["O", 0.3787, 0.8724, 0.4198], ["O", 0.3504, 0.0361, 0.9536], ["Sc", 0.5816, 0.928, 0.7389], ["Mg", 0.4199, 0.7354, 0.9107], ["O", 0.2342, 0.781, 0.6862], ["O", 0.4314, 0.2427, 0.6836], ["Sc", 0.079, 0.4202, 0.6501], ["Mg", 0.2939, 0.4454, 0.8961], ["Sc", 0.8992, 0.7075, 0.8556], ["Mg", 0.7867, 0.1092, 0.5633], ["O", 0.7655, 0.7795, 0.6624], ["Mg", 0.3921, 0.114, 0.7372], ["O", 0.7098, 0.5266, 0.6618], ["Mg", 0.0548, 0.6468, 0.5835], ["O", 0.7516, 0.4663, 0.9522], ["O", 0.1844, 0.663, 0.7632], ["O", 0.2598, 0.7378, 0.4644], ["O", 0.3973, 0.9353, 0.7588], ["O", 0.2098, 0.1237, 0.7233], ["O", 0.5195, 0.8725, 0.8833], ["O", 0.1297, 0.1132, 0.4313], ["O", 0.6092, 0.6129, 0.9864], ["O", 0.5086, 0.2506, 0.5215], ["O", 0.8453, 0.3286, 0.7675], ["O", 0.9628, 0.5964, 0.8084], ["Mg", 0.1783, 0.9182, 0.8815], ["Mg", 0.6553, 0.0541, 0.642], ["Mg", 0.6099, 0.2468, 0.7055], ["Mg", 0.7015, 0.8659, 0.5079], ["O", 0.4726, 0.5534, 0.8976], ["Mg", 0.9301, 0.3969, 0.5626], ["O", 0.4875, 0.1649, 0.881], ["Sc", 0.3962, 0.8685, 0.4856], ["O", 0.7305, 0.2243, 0.4584], ["Mg", 0.4924, 0.0825, 0.5499], ["Mg", 0.3875, 0.3667, 0.4947], ["O", 0.4764, 0.3228, 0.9617], ["Mg", 0.8397, 0.6347, 0.5195], ["Mg", 0.6233, 0.2401, 0.8554], ["Mg", 0.8972, 0.1377, 0.6562], ["O", 0.6617, 0.0317, 0.5287], ["Sc", 0.8699, 0.6188, 0.6607], ["Mg", 0.1584, 0.6238, 0.5024], ["O", 0.7627, 0.7406, 0.4671], ["O", 0.3244, 0.1972, 0.7903], ["O", 0.9833, 0.9907, 0.6815], ["O", 0.4614, 0.5922, 0.6757], ["Mg", 0.59, 0.7724, 0.6672], ["O", 0.9184, 0.4713, 0.6197], ["O", 0.6104, 0.7381, 0.6057], ["O", 0.1132, 0.6389, 0.9898], ["O", 0.3653, 0.9566, 0.536], ["Mg", 0.285, 0.8011, 0.7437], ["Mg", 0.3143, 0.6749, 0.6412], ["O", 0.7692, 0.1695, 0.8317], ["Mg", 0.9732, 0.0267, 0.7439], ["O", 0.8386, 0.8093, 0.5429], ["Mg", 0.9893, 0.9286, 0.6215], ["Mg", 0.5944, 0.6032, 0.4872], ["O", 0.3381, 0.4255, 0.759], ["O", 0.2137, 0.3719, 0.6921]]}, "structure_after_r2scan": {"lattice_angstrom": [[10.88, 0.0, 0.0], [0.0, 10.88, 0.0], [0.0, 0.0, 32.667]], "sites_fractional": [["Si", 0.0169, 0.0032, 0.424], ["Si", 0.2174, 0.2209, 0.4186], ["Si", 0.9921, 0.4738, 0.4166], ["Si", 0.2668, 0.7574, 0.4132], ["Si", 0.4803, 0.9763, 0.4091], ["Si", 0.7808, 0.2716, 0.4175], ["Si", 0.5134, 0.5047, 0.412], ["Si", 0.7279, 0.7166, 0.418], ["Si", 0.122, 0.3628, 0.3737], ["Si", 0.3707, 0.1289, 0.3756], ["Si", 0.1182, 0.8698, 0.377], ["Si", 0.3708, 0.6137, 0.3729], ["Si", 0.6326, 0.3678, 0.3745], ["Si", 0.8798, 0.1174, 0.3792], ["Si", 0.6325, 0.8679, 0.3748], ["Si", 0.879, 0.6196, 0.3776], ["Si", 0.9951, 0.2419, 0.3329], ["Si", 0.2462, 0.9974, 0.334], ["Si", 0.9969, 0.7476, 0.334], ["Si", 0.2441, 0.4923, 0.3325], ["Si", 0.4998, 0.2495, 0.3335], ["Si", 0.7531, 0.0008, 0.3344], ["Si", 0.4987, 0.7465, 0.3329], ["Si", 0.7511, 0.5005, 0.3333], ["Si", 0.125, 0.125, 0.2914], ["Si", 0.375, 0.375, 0.2914], ["Si", 0.125, 0.625, 0.2914], ["Si", 0.375, 0.875, 0.2914], ["Si", 0.625, 0.125, 0.2914], ["Si", 0.875, 0.375, 0.2914], ["Si", 0.625, 0.625, 0.2914], ["Si", 0.875, 0.875, 0.2914], ["Si", 0.0, 0.0, 0.2498], ["Si", 0.25, 0.25, 0.2498], ["Si", 0.0, 0.5, 0.2498], ["Si", 0.25, 0.75, 0.2498], ["Si", 0.5, 0.0, 0.2498], ["Si", 0.75, 0.25, 0.2498], ["Si", 0.5, 0.5, 0.2498], ["Si", 0.75, 0.75, 0.2498], ["Si", 0.125, 0.375, 0.2081], ["Si", 0.375, 0.125, 0.2081], ["Si", 0.125, 0.875, 0.2081], ["Si", 0.375, 0.625, 0.2081], ["Si", 0.625, 0.375, 0.2081], ["Si", 0.875, 0.125, 0.2081], ["Si", 0.625, 0.875, 0.2081], ["Si", 0.875, 0.625, 0.2081], ["Si", 0.0, 0.25, 0.1665], ["Si", 0.25, 0.0, 0.1665], ["Si", 0.0, 0.75, 0.1665], ["Si", 0.25, 0.5, 0.1665], ["Si", 0.5, 0.25, 0.1665], ["Si", 0.75, 0.0, 0.1665], ["Si", 0.5, 0.75, 0.1665], ["Si", 0.75, 0.5, 0.1665], ["Si", 0.125, 0.125, 0.1249], ["Si", 0.375, 0.375, 0.1249], ["Si", 0.125, 0.625, 0.1249], ["Si", 0.375, 0.875, 0.1249], ["Si", 0.625, 0.125, 0.1249], ["Si", 0.875, 0.375, 0.1249], ["Si", 0.625, 0.625, 0.1249], ["Si", 0.875, 0.875, 0.1249], ["Si", 0.9989, 0.0031, 0.0809], ["Si", 0.2433, 0.26, 0.0836], ["Si", 0.9989, 0.4993, 0.081], ["Si", 0.25, 0.7539, 0.0821], ["Si", 0.4967, 0.0014, 0.0841], ["Si", 0.7556, 0.247, 0.0835], ["Si", 0.4967, 0.5007, 0.0833], ["Si", 0.7491, 0.7526, 0.0835], ["Si", 0.114, 0.3673, 0.0372], ["Si", 0.3786, 0.1406, 0.0453], ["Si", 0.1406, 0.8927, 0.0385], ["Si", 0.3673, 0.6203, 0.0403], ["Si", 0.6354, 0.3816, 0.0445], ["Si", 0.873, 0.1272, 0.0373], ["Si", 0.6214, 0.8757, 0.0431], ["Si", 0.8744, 0.6347, 0.0396], ["Si", 0.0142, 0.2137, 0.9878], ["Si", 0.2593, 0.0443, 0.9961], ["Si", 0.0205, 0.7526, 0.0027], ["Si", 0.2161, 0.5203, 0.9976], ["Si", 0.5211, 0.2479, 0.0045], ["Si", 0.7109, 0.0251, 0.9999], ["Si", 0.5162, 0.7287, 0.004], ["Si", 0.7311, 0.5212, 0.9994], ["O", 0.0524, 0.2809, 0.5464], ["O", 0.6012, 0.9216, 0.8033], ["Sc", 0.118, 0.1705, 0.5878], ["Mg", 0.1482, 0.9576, 0.6902], ["Mg", 0.1862, 0.2813, 0.7505], ["Mg", 0.3202, 0.1527, 0.8504], ["O", 0.747, 0.5447, 0.7548], ["O", 0.5627, 0.385, 0.823], ["O", 0.9718, 0.5434, 0.5363], ["O", 0.9446, 0.739, 0.6211], ["Mg", 0.9877, 0.8782, 0.5232], ["Mg", 0.0842, 0.6628, 0.7021], ["O", 0.0533, 0.992, 0.5714], ["Mg", 0.5971, 0.14, 0.4835], ["O", 0.0247, 0.2241, 0.6388], ["O", 0.5593, 0.3723, 0.6041], ["Mg", 0.5522, 0.4734, 0.9453], ["O", 0.7992, 0.9986, 0.6141], ["O", 0.2632, 0.2857, 0.6065], ["Sc", 0.9181, 0.2379, 0.815], ["Mg", 0.3837, 0.9677, 0.6359], ["Sc", 0.4496, 0.7369, 0.5685], ["O", 0.1109, 0.8978, 0.7531], ["Mg", 0.0577, 0.1996, 0.9073], ["Mg", 0.6932, 0.0721, 0.7842], ["Mg", 0.6244, 0.3587, 0.5467], ["O", 0.3966, 0.6994, 0.824], ["O", 0.0664, 0.5125, 0.4575], ["Mg", 0.9435, 0.9511, 0.8396], ["O", 0.9907, 0.8015, 0.9559], ["O", 0.7151, 0.2002, 0.6637], ["O", 0.2492, 0.4713, 0.5211], ["Mg", 0.6789, 0.3958, 0.7759], ["O", 0.2189, 0.0376, 0.6389], ["Mg", 0.2236, 0.6884, 0.8462], ["O", 0.5506, 0.3938, 0.7328], ["Mg", 0.4396, 0.2515, 0.619], ["O", 0.8319, 0.8617, 0.8808], ["O", 0.5238, 0.9371, 0.6767], ["O", 0.7624, 0.9794, 0.7364], ["O", 0.9518, 0.3203, 0.8697], ["O", 0.7213, 0.9613, 0.9542], ["O", 0.1569, 0.1465, 0.9811], ["Mg", 0.2106, 0.8914, 0.5692], ["Mg", 0.7635, 0.8006, 0.6007], ["O", 0.6119, 0.6177, 0.4245], ["O", 0.1556, 0.5496, 0.6205], ["O", 0.602, 0.7379, 0.7314], ["O", 0.9759, 0.946, 0.4673], ["Mg", 0.1089, 0.653, 0.929], ["Mg", 0.5222, 0.9531, 0.9362], ["Mg", 0.266, 0.4563, 0.5799], ["O", 0.032, 0.0214, 0.8872], ["O", 0.0655, 0.3738, 0.7863], ["O", 0.604, 0.1297, 0.9877], ["Mg", 0.9022, 0.4233, 0.9222], ["Mg", 0.731, 0.3544, 0.6269], ["O", 0.8839, 0.376, 0.4309], ["O", 0.2453, 0.5073, 0.9485], ["Mg", 0.7393, 0.7124, 0.7755], ["O", 0.3338, 0.8188, 0.6072], ["O", 0.7732, 0.2741, 0.5703], ["O", 0.5496, 0.1434, 0.754], ["O", 0.238, 0.7513, 0.9018], ["O", 0.0128, 0.3262, 0.9537], ["O", 0.5078, 0.0019, 0.4582], ["Mg", 0.3725, 0.1933, 0.9296], ["Mg", 0.6124, 0.5568, 0.7132], ["O", 0.6807, 0.5218, 0.527], ["Mg", 0.4497, 0.304, 0.7806], ["O", 0.8591, 0.8279, 0.8019], ["O", 0.2729, 0.9774, 0.8393], ["O", 0.0011, 0.0807, 0.7974], ["O", 0.5174, 0.7596, 0.5081], ["Sc", 0.5292, 0.5731, 0.8409], ["Sc", 0.3742, 0.4218, 0.7011], ["O", 0.9819, 0.51, 0.6957], ["Mg", 0.185, 0.0329, 0.7861], ["O", 0.2395, 0.2544, 0.8933], ["O", 0.4736, 0.4711, 0.4589], ["Mg", 0.6722, 0.8489, 0.8543], ["Mg", 0.1141, 0.3718, 0.498], ["O", 0.9728, 0.5749, 0.8955], ["Mg", 0.0328, 0.4663, 0.8469], ["O", 0.4732, 0.793, 0.9618], ["Mg", 0.2264, 0.2, 0.6669], ["O", 0.0675, 0.7912, 0.8417], ["Sc", 0.9218, 0.4769, 0.7555], ["O", 0.2455, 0.2852, 0.4623], ["O", 0.2076, 0.5121, 0.8482], ["Mg", 0.835, 0.8562, 0.6979], ["Sc", 0.9022, 0.9522, 0.931], ["O", 0.6878, 0.6667, 0.8383], ["O", 0.1209, 0.7574, 0.5412], ["O", 0.3926, 0.5807, 0.5897], ["O", 0.9269, 0.726, 0.7253], ["Sc", 0.4295, 0.8846, 0.8249], ["O", 0.4939, 0.0841, 0.607], ["Sc", 0.0185, 0.7527, 0.7802], ["Mg", 0.2053, 0.4989, 0.7884], ["Mg", 0.5441, 0.5416, 0.6211], ["O", 0.9447, 0.1123, 0.955], ["O", 0.3735, 0.869, 0.4185], ["O", 0.3484, 0.0274, 0.955], ["Sc", 0.5695, 0.9126, 0.7385], ["Mg", 0.4121, 0.7258, 0.9112], ["O", 0.2137, 0.7756, 0.6842], ["O", 0.4158, 0.2398, 0.6817], ["Sc", 0.0613, 0.4112, 0.6494], ["Mg", 0.2812, 0.4331, 0.8964], ["Sc", 0.8881, 0.6957, 0.8563], ["Mg", 0.7739, 0.099, 0.563], ["O", 0.7449, 0.7639, 0.6609], ["Mg", 0.3774, 0.0985, 0.7384], ["O", 0.689, 0.5139, 0.6603], ["Mg", 0.0387, 0.6414, 0.5815], ["O", 0.7456, 0.4606, 0.9529], ["O", 0.1679, 0.649, 0.7598], ["O", 0.2537, 0.7344, 0.463], ["O", 0.3843, 0.9203, 0.7584], ["O", 0.2001, 0.114, 0.7226], ["O", 0.5108, 0.8606, 0.8822], ["O", 0.1247, 0.108, 0.4311], ["O", 0.6064, 0.6096, 0.987], ["O", 0.4943, 0.2446, 0.5205], ["O", 0.8325, 0.315, 0.7672], ["O", 0.9476, 0.5849, 0.8081], ["Mg", 0.1668, 0.9065, 0.8819], ["Mg", 0.6361, 0.0455, 0.6414], ["Mg", 0.5901, 0.2398, 0.7043], ["Mg", 0.6871, 0.861, 0.5069], ["O", 0.4686, 0.546, 0.8975], ["Mg", 0.9126, 0.3889, 0.5614], ["O", 0.477, 0.1534, 0.8816], ["Sc", 0.3864, 0.866, 0.484], ["O", 0.7237, 0.2215, 0.4589], ["Mg", 0.4781, 0.0762, 0.5487], ["Mg", 0.3754, 0.3639, 0.4934], ["O", 0.4706, 0.3161, 0.962], ["Mg", 0.8245, 0.6292, 0.5183], ["Mg", 0.6115, 0.2318, 0.8562], ["Mg", 0.88, 0.1279, 0.6567], ["O", 0.6481, 0.0259, 0.5286], ["Sc", 0.8488, 0.6035, 0.6585], ["Mg", 0.1507, 0.6204, 0.4999], ["O", 0.7551, 0.7369, 0.4669], ["O", 0.3098, 0.1838, 0.791], ["O", 0.9656, 0.9803, 0.6817], ["O", 0.443, 0.5867, 0.6751], ["Mg", 0.5689, 0.7597, 0.6659], ["O", 0.8987, 0.4575, 0.6194], ["O", 0.5902, 0.7301, 0.6042], ["O", 0.1117, 0.6341, 0.9904], ["O", 0.3502, 0.9507, 0.5348], ["Mg", 0.269, 0.7899, 0.7415], ["Mg", 0.2938, 0.6681, 0.6394], ["O", 0.754, 0.1583, 0.8313], ["Mg", 0.9505, 0.0013, 0.7461], ["O", 0.8235, 0.8044, 0.5428], ["Mg", 0.9733, 0.9188, 0.6204], ["Mg", 0.5804, 0.5984, 0.4864], ["O", 0.3238, 0.4111, 0.759], ["O", 0.1958, 0.3648, 0.6921]]}, "definitions": "The barrier for holes is the channel's valence edge less the insulator's, and that for electrons is the insulator's conduction edge less the channel's. By our own rule, the glass's valence edge passes over one filled level for every 20 anions, which in oxides usually puts it 0.2 to 0.7 eV under the highest, and with nitrogen can put it further. Its conduction edge passes over up to as many empty levels that are spread over fewer than ten atoms.", "run_times": ["r²SCAN and HSE06 on the channel's crystal in our DFT code (8 atoms): 26 s on 16 vCPUs (Intel Xeon).", "melt, quench and vibrations of the glass with PET-MAD, 6 runs (126 atoms): 2,825 to 3,053 s each on 4 vCPUs (AMD EPYC).", "r²SCAN relaxation of the glass in our DFT code, 6 runs (126 atoms): 140 to 353 s each on 16 vCPUs (AMD EPYC, Intel Xeon).", "levels of the glass in our DFT code, once with HSE06 and twice with dielectric-dependent PBE0, 6 runs (126 atoms): 405 to 973 s each on 16 vCPUs (AMD EPYC, Intel Xeon).", "melt and quench of the insulator on the channel with PET-MAD, 10 runs (251 atoms): 584 to 1,481 s each on 16 vCPUs (AMD EPYC, Intel Xeon).", "r²SCAN relaxation of the stack in our DFT code, 10 runs (251 atoms): 152 to 411 s each on 16 vCPUs (AMD EPYC, Intel Xeon)."]}